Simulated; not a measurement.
{"subject": "A step of wet etching: the Si–N bond of Si(NH₂)(OH)₂–NHSiH₃, attacked in water by HF₂⁻, with 3 further water molecules", "context": "The cluster is a free molecule that stands for one site of silicon nitride, with no lattice to hold it. The etchant is met in buffered and dilute HF. Clusters and etchants are crossed systematically, so this needn't be a workable etch, and one step's rate isn't a film's etch rate.", "cluster_smiles": "N[Si:1](O)(O)[NH:2][SiH3]", "etchant_smiles": "[F-:3].F", "numbered_atoms": "1 is the centre, 2 leaves it, and 3 or an atom like it attacks. Protons on N, O, S and halogens are free to move, so the names are of the starting forms.", "total_charge": -1, "method": {"search": "A learned potential (OrbMol-v2), with a correction for the solvent that we fitted to DFT, searched at random for the complexes, intermediates and saddles, with protons passing directly or by way of the other molecules. It kept only paths on which the named etchant breaks the named bond, though a water may bind the centre too, and which leave the cluster's other bonds whole. So an attack by another of the molecules, on another bond or on a capping group may be faster. Most of that search ran on a quicker network that we taught to copy the potential, which then refined the lowest. All structures are closed shells, so no path by way of radicals, or of the solid's own electrons and holes, was searched.", "structures_and_vibrations": "B3LYP-D4 in PySCF, in a C-PCM continuum of water with SMD's radii (but at least 2 Å for metals), then converged the lowest candidates, followed each saddle downhill to both its ends by relaxations in short steps, and gave the vibrations, by differences of its forces. Its basis is def2-SVP on H to F, and def2-TZVP on heavier atoms without the main groups' f functions, with diffuse functions on N, chalcogens and halogens. Every structure, vibration and energy here is from DFT or beyond. ", "energies": "Final energies are single points by PySCF, in the def2-TZVPD basis with density fitting, in SMD's continuum of water at 25 °C, with SMD18's radii for Br and I and at least 2 Å for each metal. Elements past Kr have def2's scalar-relativistic core potentials, and there is no other relativity, no spin–orbit coupling and no counterpoise correction. The second continuum is C-PCM, with 1.2 times the van der Waals radii (1.32 Å for H, and at least 2.4 Å for metals) and no surface tensions. The values in a vacuum are on the same structures. There most ions with two or more negative charges don't bind their last electrons, which only the basis holds in. CCSD(T) is a composite estimate of its basis limit in a vacuum, with ωB97M-V's solvation energy added: Hartree–Fock in quadruple zeta, MP2's correlation extrapolated from triple and quadruple zeta (both by PySCF), and Psi4's DLPNO-CCSD(T) less its local MP2 in triple zeta, with its normal cut-offs, but for a tight one on pairs and looser ones on triples. The bases are jun-cc-pV(n+d)Z for H, B to F and Al to Cl, cc-pwCVnZ for the d block, and aug-cc-pwCVnZ less its highest diffuse shell for the heavier p block, with core potentials from Cu on. The d block's outer cores and the heavier p block's d shells are correlated, and other cores are frozen. On 14 small reactions of ours, the local approximation was 0.014 eV (0.6% of their mean size) from canonical CCSD(T) on average, and at most 0.04 eV (3%), and bound every complex a little too weakly.", "charges_and_bond_orders": "Charges, Wiberg's bond orders (both in intrinsic atomic orbitals) and frontier levels are ωB97M-V's in SMD. Atoms are numbered by their lines in that point's own structure, and angles are in degrees.", "free_energies": "A free energy adds to each method's energy the zero-point and thermal terms of a rigid rotor and harmonic oscillator, with Grimme's free-rotor entropy for soft modes, at 1 mol/L. Each state is the lowest arrangement that was found for it, with no symmetry number or entropy of conformers, so values are for one bond. Changes of conformer and of hydrogen bonds, the moves of protons away from an intermediate's centre or within the reactants' and products' complexes, and a metal's uptake of water are all taken to be fast.", "barriers_and_rates": "The barrier is the largest rise in free energy along the path, from the separate reactants, their complex, or any intermediate that is reached before that rise's top. B3LYP-D4, with estimated thermal terms, judges which minima off the path are so reached. But where such a minimum seemed deep enough to raise the barrier, and its way in lay within about 30 kJ/mol of that top, ωB97M-V at 25 °C settles it for all methods. Every method's barrier is along the path that is lowest by ωB97M-V, which needn't be its own lowest. Rates are Eyring's, with no tunnelling or recrossing. The continuum is that of pure water at 25 °C at every temperature, which is a rough stand-in for a hot or concentrated bath, and its own entropy is counted in the energy. Bringing molecules together costs a gas's entropy here, so a barrier from the separate reactants probably grows too fast with temperature, by roughly 15 kJ/mol in 100 K, and these rates give no reliable activation energy."}, "known_errors": "These calculations missed their check against measurements, in every method. On 31 measured rates of molecules in water, ωB97M-V's barriers are 13 kJ/mol (17%) off on average, which is over a hundredfold in rate. It orders 49 of 53 clearly different pairs of molecules' rates rightly, but its differences are about as far off as the measured ones are large. Against 19 etch rates of Si, Ge and their compounds, each taken as one site's barrier, it's 27 kJ/mol (30%) off, and orders only 16 of 21 clear pairs rightly, so it doesn't predict selectivities. Its 22 activation energies are 30 kJ/mol (51%) too low on average. No molecule tested an oxidation, fluoride's attack on Si, or any bond of Si or Ge but Si–O, and nothing tested HfO₂, ZrO₂, a low-k film or any III–V compound but AlN. For Si–N bonds, ωB97M-V's barriers are 38 kJ/mol (40%) too low on average against six etch rates of silicon nitride, and they wrongly make it faster than silica in dilute HF. In our own tests, three new searches in place of the one, with an earlier and less thorough way of following them up, moved 102 barriers by 4 kJ/mol (6%) on average, 13 of them by over 10, and by at most 26. Converging and vibrating the structures again in a triple-zeta basis on every atom moved 21 smaller cases' barriers by 1.2 kJ/mol (1.4%) on average, and by at most 4. The forces leave out the grid's response. Adding it, on a finer grid, moved 34 structures' free energies by 0.3 kJ/mol on average (0.4% of a typical barrier), and by at most 3.", "separate_reactants": {"about": "The zero of every level is the cluster alone at 1 mol/L, and the etchant together with its waters at 1 mol/L, each in the continuum. The etchant's waters are arranged as in a further search, for forms with fewer hydrogen bonds, whose softer vibrations lower the free energy. ", "cluster": {"centre": "Si2", "centre's_charge": 1.86, "centre's_neighbours": [{"atoms": "Si2–N5", "group": "NH(Si), which leaves", "length_ang": 1.712, "bond_order": 0.77, "charge": -1.21, "hydrogen_bonds_accepted": 0}, {"atoms": "Si2–N1", "group": "NH₂", "length_ang": 1.702, "bond_order": 0.82, "charge": -1.06, "hydrogen_bonds_accepted": 0, "angle_from_the_leaving_atom": 106}, {"atoms": "Si2–O3", "group": "OH", "length_ang": 1.654, "bond_order": 0.73, "charge": -0.92, "hydrogen_bonds_accepted": 0, "angle_from_the_leaving_atom": 109}, {"atoms": "Si2–O4", "group": "OH", "length_ang": 1.652, "bond_order": 0.73, "charge": -0.92, "hydrogen_bonds_accepted": 0, "angle_from_the_leaving_atom": 116}], "highest_filled_eV": -9.801, "lowest_empty_eV": 0.714}, "etchant_with_its_waters": {"molecules": "HF₂⁻ + 3 H₂O", "highest_filled_eV": -11.33, "imaginary_modes_counted_as_real_per_cm": ["52i"]}}, "mechanism": "associative: the centre takes a new group, and the bond breaks afterwards", "lowest_path_found": [{"point": "the reactants' complex", "molecules": "Si₂H₉N₂O₂⁺ + 2 F⁻ + 3 H₂O", "free_energy_at_25_C_kJ_per_mol": {"ωB97M-V": 18.4, "PBE0-D3(BJ)": 6.7, "r²SCAN-D4": 0.5, "LC-ωPBE-D3(BJ)": 16.5, "ωB97M-V in C-PCM": 19.6}, "energy_without_thermal_terms_by_ωB97M-V_kJ_per_mol": -68.4, "centre": "Si2", "centre's_charge": 1.88, "centre's_neighbours": [{"atoms": "Si2–N5", "group": "NH(Si), which leaves", "length_ang": 1.698, "bond_order": 0.8, "charge": -1.21, "hydrogen_bonds_accepted": 0}, {"atoms": "Si2–N1", "group": "NH₃", "length_ang": 1.827, "bond_order": 0.55, "charge": -0.83, "hydrogen_bonds_accepted": 0, "angle_from_the_leaving_atom": 109}, {"atoms": "Si2–O3", "group": "OH", "length_ang": 1.62, "bond_order": 0.81, "charge": -0.93, "hydrogen_bonds_accepted": 0, "angle_from_the_leaving_atom": 110}, {"atoms": "Si2–O4", "group": "OH", "length_ang": 1.609, "bond_order": 0.83, "charge": -0.95, "hydrogen_bonds_accepted": 0, "angle_from_the_leaving_atom": 111}]}, {"point": "saddle 1", "what": "Between the two ends of its descents, Si2–F7 forms.", "unstable_mode_per_cm": "134i", "that_mode_mostly_changes": ["Si2–F7"], "free_energy_at_25_C_kJ_per_mol": {"ωB97M-V": 35.8, "PBE0-D3(BJ)": 40.6, "r²SCAN-D4": 26.4, "LC-ωPBE-D3(BJ)": 41.2, "ωB97M-V in C-PCM": 43.5}, "energy_without_thermal_terms_by_ωB97M-V_kJ_per_mol": -54.8, "centre": "Si2", "centre's_charge": 1.86, "centre's_neighbours": [{"atoms": "Si2–N5", "group": "NH(Si), which leaves", "length_ang": 1.694, "bond_order": 0.82, "charge": -1.19, "hydrogen_bonds_accepted": 0}, {"atoms": "Si2–N1", "group": "NH₃", "length_ang": 1.831, "bond_order": 0.55, "charge": -0.81, "hydrogen_bonds_accepted": 0, "angle_from_the_leaving_atom": 112}, {"atoms": "Si2–O3", "group": "OH", "length_ang": 1.649, "bond_order": 0.74, "charge": -0.95, "hydrogen_bonds_accepted": 0, "angle_from_the_leaving_atom": 105}, {"atoms": "Si2–O4", "group": "OH", "length_ang": 1.642, "bond_order": 0.76, "charge": -0.9, "hydrogen_bonds_accepted": 0, "angle_from_the_leaving_atom": 122}, {"atoms": "Si2–F7", "group": "F", "length_ang": 2.388, "bond_order": 0.14, "charge": -0.69, "hydrogen_bonds_accepted": 2, "angle_from_the_leaving_atom": 80}]}, {"point": "intermediate 1", "what": "an adduct", "molecules": "Si₂H₉N₂O₂F + F⁻ + 3 H₂O", "free_energy_at_25_C_kJ_per_mol": {"ωB97M-V": -23.3, "PBE0-D3(BJ)": -20.5, "r²SCAN-D4": -32.6, "LC-ωPBE-D3(BJ)": -18.2, "ωB97M-V in C-PCM": -19.0}, "energy_without_thermal_terms_by_ωB97M-V_kJ_per_mol": -114.0, "centre": "Si2", "centre's_charge": 1.85, "centre's_neighbours": [{"atoms": "Si2–N5", "group": "NH(Si), which leaves", "length_ang": 1.734, "bond_order": 0.75, "charge": -1.19, "hydrogen_bonds_accepted": 0}, {"atoms": "Si2–N1", "group": "NH₃", "length_ang": 1.982, "bond_order": 0.42, "charge": -0.77, "hydrogen_bonds_accepted": 0, "angle_from_the_leaving_atom": 90}, {"atoms": "Si2–O3", "group": "OH", "length_ang": 1.66, "bond_order": 0.74, "charge": -0.94, "hydrogen_bonds_accepted": 0, "angle_from_the_leaving_atom": 122}, {"atoms": "Si2–O4", "group": "OH", "length_ang": 1.69, "bond_order": 0.67, "charge": -0.9, "hydrogen_bonds_accepted": 1, "angle_from_the_leaving_atom": 121}, {"atoms": "Si2–F8", "group": "F", "length_ang": 1.72, "bond_order": 0.48, "charge": -0.64, "hydrogen_bonds_accepted": 0, "angle_from_the_leaving_atom": 90}], "imaginary_modes_counted_as_real_per_cm": ["64i"]}, {"point": "saddle 2", "what": "Between the two ends of its descents, H24 moves from O10 to N5.", "unstable_mode_per_cm": "835i", "that_mode_mostly_changes": ["O10–H24", "N5–H24"], "free_energy_at_25_C_kJ_per_mol": {"ωB97M-V": 35.6, "PBE0-D3(BJ)": 28.7, "r²SCAN-D4": 11.7, "LC-ωPBE-D3(BJ)": 35.8, "ωB97M-V in C-PCM": 39.8}, "energy_without_thermal_terms_by_ωB97M-V_kJ_per_mol": -49.8, "note": "By ωB97M-V, with the thermal terms, it lies under a neighbouring minimum, and so is no barrier from that side.", "centre": "Si2", "centre's_charge": 1.87, "centre's_neighbours": [{"atoms": "Si2–N5", "group": "NH₂(Si), which leaves", "length_ang": 1.898, "bond_order": 0.54, "charge": -1.04, "hydrogen_bonds_accepted": 0}, {"atoms": "Si2–N1", "group": "NH₃", "length_ang": 1.969, "bond_order": 0.43, "charge": -0.76, "hydrogen_bonds_accepted": 0, "angle_from_the_leaving_atom": 176}, {"atoms": "Si2–O3", "group": "OH", "length_ang": 1.653, "bond_order": 0.75, "charge": -0.95, "hydrogen_bonds_accepted": 0, "angle_from_the_leaving_atom": 95}, {"atoms": "Si2–O4", "group": "OH", "length_ang": 1.648, "bond_order": 0.76, "charge": -0.95, "hydrogen_bonds_accepted": 0, "angle_from_the_leaving_atom": 95}, {"atoms": "Si2–F7", "group": "F", "length_ang": 1.656, "bond_order": 0.55, "charge": -0.6, "hydrogen_bonds_accepted": 0, "angle_from_the_leaving_atom": 91}], "other_changing_bonds": [{"atoms": "N5–H24", "length_ang": 1.217, "bond_order": 0.51}, {"atoms": "O10–H24", "length_ang": 1.309, "bond_order": 0.35}]}, {"point": "intermediate 2", "what": "an adduct", "molecules": "Si₂H₁₀N₂O₂F⁺ + F⁻ + OH⁻ + 2 H₂O", "free_energy_at_25_C_kJ_per_mol": {"ωB97M-V": 38.3, "PBE0-D3(BJ)": 33.1, "r²SCAN-D4": 15.8, "LC-ωPBE-D3(BJ)": 39.7, "ωB97M-V in C-PCM": 40.2}, "energy_without_thermal_terms_by_ωB97M-V_kJ_per_mol": -52.9, "centre": "Si2", "centre's_charge": 1.87, "centre's_neighbours": [{"atoms": "Si2–N5", "group": "NH₂(Si), which leaves", "length_ang": 1.975, "bond_order": 0.45, "charge": -0.95, "hydrogen_bonds_accepted": 0}, {"atoms": "Si2–N1", "group": "NH₃", "length_ang": 1.952, "bond_order": 0.44, "charge": -0.76, "hydrogen_bonds_accepted": 0, "angle_from_the_leaving_atom": 172}, {"atoms": "Si2–O3", "group": "OH", "length_ang": 1.618, "bond_order": 0.83, "charge": -0.99, "hydrogen_bonds_accepted": 0, "angle_from_the_leaving_atom": 96}, {"atoms": "Si2–O4", "group": "OH", "length_ang": 1.644, "bond_order": 0.76, "charge": -0.96, "hydrogen_bonds_accepted": 0, "angle_from_the_leaving_atom": 92}, {"atoms": "Si2–F7", "group": "F", "length_ang": 1.654, "bond_order": 0.55, "charge": -0.6, "hydrogen_bonds_accepted": 0, "angle_from_the_leaving_atom": 87}]}, {"point": "saddle 3", "what": "Between the two ends of its descents, H22 moves from O3 to O10.", "unstable_mode_per_cm": "574i", "that_mode_mostly_changes": ["O10–H22", "O3–H22"], "free_energy_at_25_C_kJ_per_mol": {"ωB97M-V": 34.4, "PBE0-D3(BJ)": 26.9, "r²SCAN-D4": 11.0, "LC-ωPBE-D3(BJ)": 34.6, "ωB97M-V in C-PCM": 36.5}, "energy_without_thermal_terms_by_ωB97M-V_kJ_per_mol": -49.2, "note": "By ωB97M-V, with the thermal terms, it lies under a neighbouring minimum, and so is no barrier from that side.", "centre": "Si2", "centre's_charge": 1.86, "centre's_neighbours": [{"atoms": "Si2–N5", "group": "NH₂(Si), which leaves", "length_ang": 1.999, "bond_order": 0.44, "charge": -0.96, "hydrogen_bonds_accepted": 0}, {"atoms": "Si2–N1", "group": "NH₃", "length_ang": 1.96, "bond_order": 0.43, "charge": -0.76, "hydrogen_bonds_accepted": 0, "angle_from_the_leaving_atom": 174}, {"atoms": "Si2–O3", "group": "OH", "length_ang": 1.612, "bond_order": 0.87, "charge": -1.03, "hydrogen_bonds_accepted": 0, "angle_from_the_leaving_atom": 93}, {"atoms": "Si2–O4", "group": "OH", "length_ang": 1.645, "bond_order": 0.76, "charge": -0.96, "hydrogen_bonds_accepted": 0, "angle_from_the_leaving_atom": 93}, {"atoms": "Si2–F7", "group": "F", "length_ang": 1.655, "bond_order": 0.55, "charge": -0.6, "hydrogen_bonds_accepted": 0, "angle_from_the_leaving_atom": 88}], "other_changing_bonds": [{"atoms": "O3–H22", "length_ang": 1.15, "bond_order": 0.48}, {"atoms": "O10–H22", "length_ang": 1.277, "bond_order": 0.37}], "other_imaginary_modes_counted_as_real_per_cm": ["9i"]}, {"point": "intermediate 3", "what": "an adduct", "molecules": "Si₂H₉N₂O₂F + F⁻ + 3 H₂O", "free_energy_at_25_C_kJ_per_mol": {"ωB97M-V": 17.9, "PBE0-D3(BJ)": 15.4, "r²SCAN-D4": 2.8, "LC-ωPBE-D3(BJ)": 20.0, "ωB97M-V in C-PCM": 21.6}, "energy_without_thermal_terms_by_ωB97M-V_kJ_per_mol": -72.6, "centre": "Si2", "centre's_charge": 1.85, "centre's_neighbours": [{"atoms": "Si2–N5", "group": "NH₂(Si), which leaves", "length_ang": 2.011, "bond_order": 0.41, "charge": -0.95, "hydrogen_bonds_accepted": 0}, {"atoms": "Si2–N1", "group": "NH₃", "length_ang": 1.975, "bond_order": 0.42, "charge": -0.76, "hydrogen_bonds_accepted": 0, "angle_from_the_leaving_atom": 171}, {"atoms": "Si2–O3", "group": "O", "length_ang": 1.592, "bond_order": 0.91, "charge": -1.08, "hydrogen_bonds_accepted": 2, "angle_from_the_leaving_atom": 93}, {"atoms": "Si2–O4", "group": "OH", "length_ang": 1.652, "bond_order": 0.75, "charge": -0.96, "hydrogen_bonds_accepted": 0, "angle_from_the_leaving_atom": 92}, {"atoms": "Si2–F7", "group": "F", "length_ang": 1.656, "bond_order": 0.56, "charge": -0.61, "hydrogen_bonds_accepted": 0, "angle_from_the_leaving_atom": 86}], "imaginary_modes_counted_as_real_per_cm": ["1i"]}, {"point": "saddle 4", "what": "Between the two ends of its descents, Si2–N5 breaks.", "unstable_mode_per_cm": "164i", "that_mode_mostly_changes": ["Si2–N5"], "free_energy_at_25_C_kJ_per_mol": {"ωB97M-V": 25.1, "PBE0-D3(BJ)": 26.8, "r²SCAN-D4": 10.2, "LC-ωPBE-D3(BJ)": 32.1, "ωB97M-V in C-PCM": 29.7}, "energy_without_thermal_terms_by_ωB97M-V_kJ_per_mol": -60.2, "centre": "Si2", "centre's_charge": 1.87, "centre's_neighbours": [{"atoms": "Si2–N5", "group": "NH₂(Si), which leaves", "length_ang": 2.437, "bond_order": 0.21, "charge": -0.98, "hydrogen_bonds_accepted": 0}, {"atoms": "Si2–N1", "group": "NH₃", "length_ang": 1.907, "bond_order": 0.47, "charge": -0.77, "hydrogen_bonds_accepted": 0, "angle_from_the_leaving_atom": 171}, {"atoms": "Si2–O3", "group": "O", "length_ang": 1.577, "bond_order": 0.97, "charge": -1.05, "hydrogen_bonds_accepted": 3, "angle_from_the_leaving_atom": 87}, {"atoms": "Si2–O4", "group": "OH", "length_ang": 1.625, "bond_order": 0.8, "charge": -0.96, "hydrogen_bonds_accepted": 0, "angle_from_the_leaving_atom": 85}, {"atoms": "Si2–F7", "group": "F", "length_ang": 1.631, "bond_order": 0.58, "charge": -0.59, "hydrogen_bonds_accepted": 0, "angle_from_the_leaving_atom": 81}]}, {"point": "the products' complex", "molecules": "SiH₆NO₃F + SiH₅N + F⁻ + 2 H₂O", "free_energy_at_25_C_kJ_per_mol": {"ωB97M-V": -37.8, "PBE0-D3(BJ)": -34.6, "r²SCAN-D4": -49.2, "LC-ωPBE-D3(BJ)": -32.5, "ωB97M-V in C-PCM": -36.0}, "energy_without_thermal_terms_by_ωB97M-V_kJ_per_mol": -134.5, "centre": "Si2", "centre's_charge": 1.9, "centre's_neighbours": [{"atoms": "Si2–N5", "group": "NH₂(Si), which leaves", "length_ang": 3.872, "bond_order": 0, "charge": -1.0, "hydrogen_bonds_accepted": 1}, {"atoms": "Si2–N1", "group": "NH₃", "length_ang": 1.94, "bond_order": 0.44, "charge": -0.78, "hydrogen_bonds_accepted": 0}, {"atoms": "Si2–O3", "group": "OH", "length_ang": 1.675, "bond_order": 0.7, "charge": -0.93, "hydrogen_bonds_accepted": 0}, {"atoms": "Si2–O4", "group": "OH", "length_ang": 1.682, "bond_order": 0.68, "charge": -0.9, "hydrogen_bonds_accepted": 1}, {"atoms": "Si2–F7", "group": "F", "length_ang": 1.72, "bond_order": 0.5, "charge": -0.65, "hydrogen_bonds_accepted": 0}, {"atoms": "Si2–O10", "group": "OH", "length_ang": 1.66, "bond_order": 0.72, "charge": -0.91, "hydrogen_bonds_accepted": 1}]}], "net_reaction": {"about": "That bond's reaction with the neutral reagent, between separate molecules in the continuum with no explicit water, each at 1 mol/L but for water, which is pure. Against eight measured equilibria, ωB97M-V's net reactions are 28 kJ/mol (109%) too favourable for the four in which HF replaces a borate's OH, and 6 (47%) off on average for the rest. Against the NBS tables (Wagman et al., J. Phys. Chem. Ref. Data 11, Suppl. 2, 1982), ωB97M-V in SMD hydrates a lone HF 14 kJ/mol (43%) too weakly, and a water 4 kJ/mol (16%) too strongly, which by itself makes the side with HF too high.", "smiles": "F + N[Si](O)(O)N[SiH3] >> N[SiH3] + N[Si](O)(O)F", "free_energy_at_25_C_kJ_per_mol": {"ωB97M-V": -77.0, "PBE0-D3(BJ)": -72.2, "r²SCAN-D4": -81.1, "LC-ωPBE-D3(BJ)": -72.1, "CCSD(T)": -75.2, "ωB97M-V in C-PCM": -79.0}, "energy_without_thermal_terms_by_ωB97M-V_kJ_per_mol": -68.4}, "other_saddles_or_held_points": {"about": "These are the structures' own B3LYP-D4 energies, with no thermal terms, above the reactants' complex. None is on the paths above.", "list": [{"between": ["an adduct", "an adduct"], "is_a_saddle": true, "energy_kJ_per_mol": 46.6, "changing_bonds_ang": ["N–H 1.27", "O–H 1.25"]}, {"between": ["intermediate 3", "intermediate 1"], "is_a_saddle": true, "energy_kJ_per_mol": 56.2, "changing_bonds_ang": ["N–H 1.23", "O–H 1.30"]}, {"between": ["the products' complex", "an adduct"], "is_a_saddle": true, "energy_kJ_per_mol": 59.2, "changing_bonds_ang": ["Si–N 2.78"]}, {"between": ["intermediate 1", "an adduct"], "is_a_saddle": true, "energy_kJ_per_mol": 59.7, "changing_bonds_ang": ["Si–F 2.59"]}]}, "starts_in_the_search": 9734, "series": ["Si–NHSiH₃, with NH₂ or OH on the centre, in which what changes is the number of OH groups on the centre", "Si(NH₂)(OH)₂–NHSiH₃ with each etchant"], "structures_ang": {"the separate cluster": ["N 1.125 -1.254 0.279", "Si 0.935 0.319 -0.343", "O 1.594 0.679 -1.817", "O 1.819 1.352 0.594", "N -0.753 0.600 -0.397", "Si -1.995 -0.100 0.591", "H 2.022 -1.561 0.650", "H 0.606 -2.039 -0.111", "H 1.221 0.232 -2.591", "H 1.634 1.355 1.545", "H -1.071 1.319 -1.048", "H -1.664 -0.005 2.036", "H -2.218 -1.538 0.284", "H -3.253 0.641 0.328"], "the reactants' complex": ["N 1.084 0.699 -0.012", "Si 0.530 -1.041 0.007", "O 1.319 -1.737 1.239", "O -1.071 -0.987 0.158", "N 0.985 -1.781 -1.453", "Si 0.024 -2.037 -2.879", "F -2.465 0.999 -0.275", "F 0.664 1.758 2.370", "O 1.114 -0.458 3.554", "O -1.892 2.355 1.966", "O -0.683 2.030 -1.858", "H 2.082 0.785 -0.239", "H 0.936 1.174 0.932", "H 1.246 -1.321 2.149", "H -1.660 -0.160 -0.020", "H 1.944 -2.130 -1.505", "H -0.785 -0.828 -3.171", "H 0.948 -2.308 -4.005", "H -0.910 -3.185 -2.744", "H 0.560 1.254 -0.725", "H 0.905 0.450 3.173", "H 0.325 -0.718 4.053", "H -0.942 2.137 2.132", "H -2.121 1.867 1.140", "H -1.443 1.679 -1.314", "H -0.696 1.503 -2.671"], "saddle 1": ["N 1.620 -0.214 -0.117", "Si 0.233 0.248 0.987", "O 0.890 -0.139 2.449", "O -1.014 -0.813 0.863", "N -0.008 1.924 1.047", "Si -0.552 3.057 -0.150", "F -0.575 0.630 -1.228", "F 1.424 -2.809 -0.415", "O -0.297 -1.931 -2.312", "O 1.473 -2.826 2.190", "O -3.065 0.575 -2.057", "H 2.527 0.052 0.282", "H 1.632 -1.271 -0.275", "H 1.106 -1.101 2.528", "H -1.495 -0.743 0.023", "H 0.232 2.341 1.948", "H -1.958 2.879 -0.580", "H 0.330 3.172 -1.335", "H -0.492 4.373 0.551", "H 1.526 0.233 -1.034", "H 0.306 -2.328 -1.638", "H -0.419 -1.006 -2.011", "H 1.431 -2.913 1.195", "H 0.760 -3.390 2.525", "H -2.127 0.633 -1.738", "H -3.489 1.368 -1.700"], "intermediate 1": ["N -0.139 -0.174 0.757", "Si 0.529 0.934 -0.744", "O 1.105 -0.401 -1.547", "O -1.092 1.348 -0.982", "N 1.521 1.825 0.364", "Si 2.517 3.183 -0.018", "F -1.724 -2.486 0.123", "F 1.033 1.958 -2.031", "O -3.021 -0.692 -1.330", "O 0.626 -3.007 -0.803", "O -2.112 -2.594 2.703", "H 0.622 -0.619 1.279", "H -0.772 -0.942 0.472", "H -2.395 0.057 -1.243", "H -1.216 1.990 -1.696", "H 1.535 1.551 1.344", "H 1.759 4.349 -0.544", "H 3.170 3.609 1.250", "H 3.594 2.878 -0.996", "H -0.293 -2.897 -0.426", "H -2.590 -1.410 -0.805", "H 0.954 -1.311 -1.200", "H -0.659 0.396 1.431", "H 1.166 -3.330 -0.066", "H -1.975 -2.547 1.719", "H -2.142 -1.669 2.990"], "saddle 2": ["N -0.359 -0.399 -3.430", "Si 0.053 -0.205 -1.514", "O 0.562 1.329 -1.865", "O -1.522 -0.591 -1.224", "N 0.552 -0.120 0.315", "Si 1.911 -1.053 0.948", "F 1.142 -1.425 -1.774", "F -2.176 -0.379 1.245", "O -1.657 2.213 1.764", "O 0.817 2.369 0.557", "O -1.169 -2.021 3.006", "H -1.079 0.267 -3.725", "H 0.459 -0.232 -4.024", "H -0.752 2.341 1.385", "H -1.838 -0.545 -0.274", "H -0.285 -0.305 0.888", "H 1.686 -2.511 0.838", "H 3.135 -0.663 0.215", "H 2.073 -0.704 2.382", "H 1.643 2.620 0.996", "H -1.866 1.264 1.589", "H 0.773 1.885 -1.065", "H -0.708 -1.333 -3.661", "H 0.746 1.062 0.531", "H -1.567 -1.385 2.352", "H -0.575 -1.479 3.545"], "intermediate 2": ["N -1.073 -1.355 -2.724", "Si -0.178 -0.680 -1.126", "O -1.162 0.604 -1.090", "O -0.508 -2.108 -0.382", "N 0.960 -0.091 0.377", "Si 2.653 -0.680 0.428", "F 1.176 -0.583 -2.071", "F -0.305 -1.798 2.120", "O -1.443 2.082 0.887", "O 1.018 2.860 0.755", "O -2.101 0.108 2.626", "H -1.047 -0.685 -3.498", "H -0.659 -2.226 -3.071", "H 0.018 2.676 0.810", "H -0.432 -2.098 0.626", "H 0.485 -0.439 1.235", "H 3.463 0.155 -0.480", "H 3.142 -0.539 1.819", "H 2.672 -2.100 0.026", "H 1.149 3.304 -0.096", "H -2.155 2.717 0.724", "H -1.279 1.249 -0.242", "H -2.061 -1.552 -2.537", "H 0.977 0.945 0.441", "H -1.442 -0.608 2.448", "H -1.869 0.843 1.993"], "saddle 3": ["N -0.945 -1.045 -3.217", "Si -0.181 -0.587 -1.472", "O -0.711 0.930 -1.606", "O -1.020 -1.850 -0.835", "N 0.767 -0.232 0.252", "Si 2.542 -0.404 0.349", "F 1.288 -0.965 -2.134", "F -0.697 -2.070 1.669", "O -2.214 -0.217 2.760", "O -0.256 2.507 0.179", "O -0.638 2.109 2.744", "H -1.963 -0.927 -3.216", "H -0.582 -0.447 -3.965", "H -1.645 -0.924 2.359", "H -0.945 -2.009 0.156", "H 0.319 -0.842 0.973", "H 3.165 0.537 -0.603", "H 2.957 -0.058 1.730", "H 2.900 -1.806 0.060", "H 0.484 3.081 -0.065", "H -1.650 0.589 2.759", "H -0.494 1.706 -0.786", "H -0.761 -2.015 -3.493", "H 0.506 0.741 0.506", "H -0.452 2.290 1.768", "H 0.226 1.906 3.132"], "intermediate 3": ["N 0.985 2.297 -1.285", "Si -0.309 0.916 -0.723", "O 0.784 -0.237 -0.603", "O -0.764 1.929 0.499", "N -1.826 -0.343 -0.327", "Si -1.405 -2.062 -0.583", "F -1.042 1.174 -2.185", "F -2.278 0.706 2.155", "O -0.505 -0.741 3.446", "O 1.735 -0.889 1.742", "O 2.909 -0.403 -2.123", "H 1.490 2.022 -2.133", "H 1.693 2.445 -0.560", "H 0.269 -0.788 2.842", "H -1.377 1.540 1.192", "H -2.646 -0.082 -0.887", "H -2.679 -2.827 -0.513", "H -0.832 -2.246 -1.930", "H -0.522 -2.533 0.497", "H 1.988 -1.822 1.676", "H -1.178 -0.192 2.963", "H 1.365 -0.654 0.831", "H 0.556 3.208 -1.472", "H -2.117 -0.167 0.662", "H 2.098 -0.321 -1.529", "H 3.610 0.069 -1.651"], "saddle 4": ["N 1.504 1.983 -1.304", "Si 0.193 0.834 -0.532", "O 1.040 -0.486 -0.364", "O -0.161 1.855 0.681", "N -1.735 -0.434 0.250", "Si -3.291 0.059 -0.377", "F -0.756 0.997 -1.848", "F -0.927 0.707 2.757", "O 1.016 -1.076 2.370", "O 0.087 -2.918 -0.808", "O 3.673 -0.636 -0.670", "H 1.879 1.608 -2.183", "H 2.306 2.107 -0.677", "H 1.096 -0.938 1.398", "H -0.507 1.443 1.552", "H -1.622 -0.288 1.263", "H -4.432 -0.535 0.372", "H -3.398 1.533 -0.278", "H -3.387 -0.374 -1.790", "H 0.272 -3.413 0.003", "H 0.297 -0.443 2.622", "H 0.465 -2.006 -0.640", "H 1.146 2.922 -1.512", "H -1.483 -1.402 0.037", "H 4.043 -0.531 0.218", "H 2.683 -0.568 -0.541"], "the products' complex": ["N -1.262 2.102 0.138", "Si -1.648 0.217 -0.110", "O -3.131 0.703 -0.718", "O -1.449 0.042 1.551", "N 0.842 -2.352 -1.589", "Si 1.742 -2.568 -0.110", "F -2.045 -1.447 -0.289", "F 1.254 2.818 1.108", "O 1.947 1.739 -1.166", "O -0.334 0.120 -1.119", "O 1.117 0.705 2.614", "H -1.950 2.541 0.756", "H -1.319 2.603 -0.753", "H 1.773 2.200 -0.302", "H -1.621 -0.859 1.862", "H 0.098 -3.031 -1.763", "H 2.486 -3.854 -0.024", "H 0.780 -2.511 1.015", "H 2.714 -1.455 -0.015", "H 1.401 -2.269 -2.441", "H -3.704 -0.031 -0.980", "H 0.239 0.387 2.321", "H -0.320 2.317 0.535", "H -0.012 -0.794 -1.353", "H 1.170 1.144 -1.240", "H 1.235 1.534 2.072"]}, "run_times": ["search by a learned potential (OrbMol-v2) plus a model of solvation (26 atoms): 710 s on 32 vCPUs (AMD EPYC).", "convergence of saddles, with the descents to their ends, by B3LYP-D4 in C-PCM water, in PySCF, 8 runs (26 atoms): 414 to 812 s each on 8 vCPUs (AMD EPYC, Intel Xeon).", "relaxation of the lowest candidates by B3LYP-D4 in C-PCM water, in PySCF, 5 runs (26 atoms): 321 to 461 s each on 8 vCPUs (AMD EPYC, Intel Xeon).", "vibrations by B3LYP-D4 in C-PCM water, in PySCF, 10 runs (14 to 26 atoms): 113 to 1,117 s each on 16 vCPUs (AMD EPYC, Intel Xeon).", "search by a learned potential (OrbMol-v2) plus a model of solvation, 2 runs (12 to 14 atoms): 58 to 333 s each on 16 vCPUs (AMD EPYC).", "relaxation of the lowest candidates by B3LYP-D4 in C-PCM water, in PySCF, 5 runs (2 to 14 atoms): 12 to 165 s each on 4 vCPUs (AMD EPYC).", "vibrations by B3LYP-D4 in C-PCM water, in PySCF, 4 runs (2 to 12 atoms): 7 to 189 s each on 4 vCPUs (AMD EPYC).", "search by a learned potential (OrbMol-v2) plus a model of solvation, 3 runs (2 to 9 atoms): 11 to 216 s each on 4 vCPUs (AMD EPYC).", "def2-TZVPD single points in PySCF, in four functionals in SMD water, and in ωB97M-V also in C-PCM and a vacuum, 14 runs (2 to 26 atoms): 11 to 1,173 s each on 4 vCPUs (AMD EPYC, Intel Xeon)."]}